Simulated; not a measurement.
{"material": "amorphous SiO₂/largely crystalline HfO₂ with an oxide layer of 50% Gd and 50% La, at 10.9×10¹⁴ cations/cm²", "family": "thinner and thicker dipole layers between amorphous silica and largely crystalline hafnia", "design": {"dopant": "Gd", "codopant": "La", "share": 50, "cations": 12}, "added_cations_1e14_per_cm2": {"Gd": 5.44, "La": 5.44}, "method": "Learned potentials made this structure. NEP89 quenched the two films, and PET-MAD relaxed them, and then, with every mass set to 25 u, melted the middle of the stack at 5000 K, held it at 3200 K for 4.5 ps, cooled it to 1400 K in 9 ps and then to 100 K, and relaxed it. r²SCAN in VASP at 420 eV (PAW, Γ point, dipole correction) then relaxed it for up to 12 steps, towards 0.12 eV/Å. Atoms tagged 0 stayed where the potentials put them, and those tagged 2 moved as one body. A threshold shift is the vacuum step of a blank, which is the same stack with a layer of HfO₂, less this stack's. The learned potential is poor for open 4f shells, so it melted Y in place of Gd, and only the DFT relaxation tells the two apart. There Gd is trivalent, with its 4f electrons held in the core, so their levels are left out of the gap. Our DFT code has no PAW file of Eu, Gd or Yb with 4f in the core, so VASP calculated these cells. The undoped ones are our DFT code's. The blank's layer has as many cations as this one. What HSE06 adds to the blank is taken from a blank with eight. No cell was tested for whether bonds still join the silica to the hafnia.", "check_against_measurements": "At this dose the method failed its check. With La, Al and Y, mean shifts from the blank were 0.37 V off, where predicting no shift gives 0.29, though the three came out in the measured order. From the stack with no layer, which wasn't the check's zero, they were 0.20 V off. The measured values were interpolated or scaled from other doses, and the other elements and quantities are unchecked at this one. Measured with Gd alone, in other stacks: about −0.35 V from a cap of unknown dose, though +0.11 V without the gate's silicon overlayer (Caraveo-Frescas et al., Applied Physics Letters, 2012). Measured with La alone, in other stacks: −55 mV for each 10¹⁴/cm² (Suarez-Segovia et al., IEEE Electron Device Letters), and −0.35 V from a cap of unknown dose (Sato et al., VLSI Symposium 2008).", "limits": "There is no silicon channel, gate metal or fixed charge, and the layer was put at the interface by hand. The potentials have no explicit long-range electrostatics. PET-MAD's energies favour large dipoles more than r²SCAN's do, so it probably exaggerates differences between layers. The slab's free faces can set its gap. The melt's height is fixed by an assumed volume for each oxide, which the added thickness mostly repeats.", "note": "This is one small glass. Its step scatters from glass to glass by 0.6 to 1.2 V, depending on the layer, so only the mean of many is a prediction. A state's shares are of its weight inside VASP's PAW spheres, and another division would give other shares.", "zero_of_the_shifts": "The blank only adds HfO₂ to HfO₂, which should shift nothing, yet its vacuum step lies 0.41 ± 0.05 V from that of the stack with no layer, for an unknown cause. So the zero of these shifts is unsure by about that much, and those from the blank were mostly more negative than the measured ones.", "threshold_shift_of_all_cells_V": {"mean": -0.717, "standard_error": 0.077, "cells": 127, "mean_from_the_stack_with_no_layer": -0.307}, "r2SCAN": {"vacuum_step_hafnia_less_silica_eV": -2.273, "slab_gap_eV": 3.514, "highest_filled_state_shares": {"O": 0.92, "Si": 0.0, "Hf": 0.01, "Gd": 0.04, "La": 0.04}, "lowest_empty_state_shares": {"O": 0.18, "Si": 0.01, "Hf": 0.78, "Gd": 0.01, "La": 0.02}, "threshold_shift_V": 0.518, "largest_force_left_eV_per_angstrom": 0.095, "dopants": {"Gd": {"effective_coordination_number": 5.13, "oxygen_bond_angstrom": 2.263, "share_of_its_oxygens_on_Si": 0.44, "share_of_its_oxygens_on_Hf": 0.48}, "La": {"effective_coordination_number": 5.16, "oxygen_bond_angstrom": 2.415, "share_of_its_oxygens_on_Si": 0.52, "share_of_its_oxygens_on_Hf": 0.35}}, "Si_O_Si_bridges": 38, "oxygens_on_one_Si": 20, "O_O_bonds": 0}, "structure_from_the_learned_potentials": {"cell_angstrom": [10.5, 10.5, 31.0], "elements": "O Si O Si O O O O O O Si O Si O O O O Si O Si O O O Si O O Si O O O O Si Si Si O O Si O Si O O O O O O O Si Si Si O Si O Si Si O Si O O O O Si O Si Si O O O O O O Si O O Hf O O Hf Hf Hf Hf O Hf O O Hf O Hf Hf Hf Hf O Hf O O O Hf O O Hf Hf O O O O O O O O O O O Hf Hf O O O O O Hf O Hf Hf O Hf Hf O O O Hf O O O O O O O Hf O O O O O O O Gd O O O O Gd O La O La O O Gd O Gd O O O O La Gd La Gd O O O La La O O", "tags": "011100111010010010100100011001100000111000110001110100000111101111111011211212222112122221111221122112222122121211212221211211122221121111121211111111111111111111111111111111", "positions_angstrom": [[3.092, 1.121, 7.798], [9.051, 0.322, 11.775], [5.318, 5.653, 9.956], [6.83, 8.604, 11.39], [2.183, 6.984, 6.006], [3.866, 6.94, 8.047], [1.755, 2.233, 9.801], [0.044, 8.002, 10.355], [7.129, 4.809, 13.027], [9.058, 6.115, 8.716], [1.082, 9.229, 10.846], [5.565, 9.463, 7.639], [1.804, 0.98, 8.763], [0.346, 5.33, 10.35], [3.583, 2.873, 5.984], [0.832, 9.074, 6.645], [8.691, 3.868, 10.731], [8.568, 6.41, 7.205], [1.784, 10.089, 9.63], [7.041, 9.083, 8.201], [3.903, 4.361, 8.281], [7.895, 9.703, 11.949], [1.005, 6.893, 8.318], [4.42, 4.039, 6.766], [9.868, 6.897, 6.316], [5.407, 8.93, 12.081], [8.301, 0.75, 14.737], [9.535, 0.22, 5.637], [8.294, 2.97, 8.266], [8.741, 1.308, 10.512], [2.241, 8.742, 11.836], [8.001, 0.454, 6.17], [0.483, 0.132, 6.372], [3.167, 1.306, 6.192], [6.786, 10.088, 5.432], [8.024, 4.979, 6.583], [9.304, 6.988, 18.704], [7.418, 7.12, 11.795], [2.809, 5.58, 11.731], [7.524, 7.674, 7.447], [7.779, 2.079, 5.991], [0.487, 0.898, 7.818], [6.928, 8.817, 9.778], [6.014, 5.302, 15.552], [7.997, 10.326, 7.699], [5.934, 3.531, 6.973], [3.774, 6.914, 6.403], [7.992, 2.641, 9.89], [1.941, 2.625, 11.365], [0.028, 10.243, 11.58], [7.532, 3.424, 6.915], [8.365, 6.876, 14.297], [3.947, 5.738, 9.154], [5.308, 9.598, 6.042], [4.627, 8.132, 5.691], [0.841, 7.464, 6.794], [4.285, 0.281, 5.625], [6.463, 2.623, 10.389], [9.538, 5.496, 12.556], [3.003, 6.363, 15.401], [10.031, 4.437, 11.402], [4.343, 5.45, 5.938], [10.441, 6.629, 9.475], [8.056, 6.126, 12.898], [2.641, 1.497, 12.237], [8.176, 8.194, 18.566], [9.001, 0.992, 13.282], [2.775, 6.123, 10.222], [8.826, 2.036, 15.654], [1.712, 0.873, 5.56], [5.715, 4.598, 16.976], [8.326, 9.901, 15.669], [3.846, 3.152, 23.562], [6.728, 8.53, 20.297], [5.244, 8.423, 21.736], [9.046, 8.398, 25.516], [1.788, 8.456, 19.807], [10.343, 3.147, 25.144], [2.432, 8.4, 24.043], [5.095, 3.148, 25.146], [6.567, 10.148, 23.754], [6.639, 1.448, 20.056], [8.049, 10.33, 20.024], [9.095, 6.647, 23.558], [9.33, 10.336, 21.501], [9.046, 1.4, 25.516], [10.343, 6.647, 25.144], [10.344, 10.147, 25.145], [7.68, 1.398, 24.04], [0.39, 2.648, 16.172], [2.582, 8.34, 21.833], [6.709, 4.8, 19.981], [5.188, 1.495, 21.519], [9.095, 10.146, 23.559], [3.797, 8.401, 25.52], [3.747, 2.851, 17.931], [2.326, 3.305, 16.664], [3.797, 4.904, 25.52], [2.431, 4.901, 24.044], [4.123, 6.595, 21.4], [0.014, 4.687, 21.437], [0.987, 4.898, 25.566], [3.797, 1.401, 25.519], [9.047, 4.899, 25.517], [1.318, 6.65, 23.755], [7.929, 4.96, 21.894], [9.097, 3.148, 23.558], [6.24, 8.397, 25.564], [3.617, 0.941, 17.384], [6.568, 3.147, 23.755], [2.837, 4.944, 21.938], [5.094, 10.147, 25.145], [3.913, 3.223, 21.402], [8.264, 8.34, 21.737], [6.239, 1.397, 25.567], [5.362, 8.244, 16.918], [1.318, 3.148, 23.757], [1.318, 10.15, 23.756], [7.681, 4.898, 24.041], [7.906, 1.4, 21.937], [2.43, 1.399, 24.045], [9.484, 6.3, 21.506], [0.197, 9.854, 20.089], [7.68, 8.398, 24.041], [4.123, 10.214, 21.456], [5.261, 4.812, 21.42], [7.982, 3.103, 19.967], [3.846, 10.149, 23.561], [5.094, 6.647, 25.144], [6.567, 6.647, 23.754], [3.846, 6.651, 23.56], [5.554, 10.098, 19.849], [3.981, 9.926, 14.637], [0.989, 8.398, 25.568], [10.406, 1.586, 21.414], [2.696, 1.419, 21.917], [9.226, 3.17, 21.527], [3.137, 6.93, 19.656], [0.223, 1.749, 18.058], [0.989, 1.397, 25.568], [9.656, 6.628, 17.191], [6.239, 4.897, 25.566], [7.042, 1.061, 18.05], [5.488, 3.018, 16.562], [5.592, 4.295, 11.518], [2.981, 3.929, 11.544], [6.682, 1.039, 14.503], [4.302, 4.95, 17.68], [1.733, 5.977, 12.856], [1.459, 1.3, 19.945], [8.53, 5.934, 19.707], [9.082, 0.114, 17.888], [5.003, 3.002, 13.421], [3.011, 4.305, 14.532], [2.793, 3.007, 19.682], [5.41, 3.102, 19.48], [3.592, 7.055, 17.405], [4.174, 5.905, 12.577], [3.301, 7.938, 13.49], [1.485, 8.472, 14.685], [1.025, 1.146, 15.246], [5.904, 6.742, 19.932], [0.519, 3.253, 11.918], [5.568, 0.097, 16.569], [2.181, 10.045, 15.944], [4.678, 0.639, 12.754], [6.732, 3.308, 14.587], [6.926, 5.061, 17.911], [1.98, 8.582, 17.776], [0.594, 4.28, 15.021], [7.34, 7.249, 16.314], [0.311, 6.57, 14.779], [2.874, 10.151, 19.9], [0.007, 7.251, 19.827]]}, "structure_after_r2SCAN": {"cell_angstrom": [10.5, 10.5, 31.0], "elements": "O Si O Si O O O O O O Si O Si O O O O Si O Si O O O Si O O Si O O O O Si Si Si O O Si O Si O O O O O O O Si Si Si O Si O Si Si O Si O O O O Si O Si Si O O O O O O Si O O Hf O O Hf Hf Hf Hf O Hf O O Hf O Hf Hf Hf Hf O Hf O O O Hf O O Hf Hf O O O O O O O O O O O Hf Hf O O O O O Hf O Hf Hf O Hf Hf O O O Hf O O O O O O O Hf O O O O O O O Gd O O O O Gd O La O La O O Gd O Gd O O O O La Gd La Gd O O O La La O O", "tags": "011100111010010010100100011001100000111000110001110100000111101111111011211212222112122221111221122112222122121211212221211211122221121111121211111111111111111111111111111111", "positions_angstrom": [[3.092, 1.121, 7.798], [9.15, 0.315, 11.732], [5.344, 5.693, 9.917], [6.907, 8.626, 11.38], [2.183, 6.984, 6.006], [3.866, 6.94, 8.047], [1.775, 2.214, 9.812], [0.067, 7.937, 10.381], [7.232, 4.905, 13.014], [9.058, 6.115, 8.716], [1.129, 9.17, 10.8], [5.565, 9.463, 7.639], [1.804, 0.98, 8.763], [0.358, 5.239, 10.27], [3.583, 2.873, 5.984], [0.832, 9.074, 6.645], [8.674, 3.816, 10.762], [8.568, 6.41, 7.205], [1.779, 10.058, 9.58], [7.041, 9.083, 8.201], [3.903, 4.361, 8.281], [7.955, 9.74, 11.942], [1.005, 6.893, 8.318], [4.42, 4.039, 6.766], [9.868, 6.897, 6.316], [5.503, 8.921, 12.126], [8.439, 0.82, 14.658], [9.535, 0.22, 5.637], [8.294, 2.97, 8.266], [8.849, 1.271, 10.448], [2.322, 8.672, 11.737], [8.001, 0.454, 6.17], [0.483, 0.132, 6.372], [3.167, 1.306, 6.192], [6.786, 10.088, 5.432], [8.024, 4.979, 6.583], [9.486, 7.083, 18.596], [7.532, 7.145, 11.71], [2.871, 5.563, 11.71], [7.524, 7.674, 7.447], [7.779, 2.079, 5.991], [0.487, 0.898, 7.818], [6.94, 8.86, 9.779], [6.139, 5.447, 15.473], [7.997, 10.326, 7.699], [5.934, 3.531, 6.973], [3.774, 6.914, 6.403], [8.03, 2.575, 9.87], [1.988, 2.606, 11.37], [0.102, 10.176, 11.58], [7.532, 3.424, 6.915], [8.516, 6.991, 14.202], [3.947, 5.738, 9.154], [5.308, 9.598, 6.042], [4.627, 8.132, 5.691], [0.841, 7.464, 6.794], [4.285, 0.281, 5.625], [6.5, 2.495, 10.388], [9.63, 5.507, 12.485], [3.139, 6.437, 15.295], [10.062, 4.384, 11.365], [4.343, 5.45, 5.938], [10.453, 6.585, 9.468], [8.185, 6.193, 12.838], [2.731, 1.486, 12.221], [8.353, 8.289, 18.485], [9.124, 1.046, 13.205], [2.778, 6.104, 10.212], [8.937, 2.129, 15.564], [1.712, 0.873, 5.56], [5.842, 4.736, 16.891], [8.487, 9.971, 15.594], [4.07, 3.264, 23.416], [6.912, 8.647, 20.199], [5.442, 8.544, 21.623], [9.27, 8.51, 25.37], [1.974, 8.548, 19.721], [10.567, 3.259, 24.999], [2.656, 8.512, 23.898], [5.319, 3.26, 25.0], [6.791, 10.26, 23.608], [6.824, 1.572, 19.924], [8.229, 10.453, 19.911], [9.32, 6.758, 23.413], [9.513, 10.454, 21.37], [9.27, 1.512, 25.37], [10.567, 6.759, 24.998], [10.568, 10.258, 24.999], [7.904, 1.509, 23.895], [0.496, 2.766, 16.081], [2.78, 8.44, 21.733], [6.899, 4.912, 19.869], [5.388, 1.609, 21.39], [9.319, 10.258, 23.413], [4.021, 8.512, 25.374], [3.893, 2.983, 17.838], [2.454, 3.351, 16.572], [4.021, 5.016, 25.375], [2.655, 5.012, 23.899], [4.334, 6.706, 21.273], [0.195, 4.796, 21.32], [1.211, 5.01, 25.421], [4.021, 1.513, 25.373], [9.271, 5.011, 25.371], [1.542, 6.761, 23.61], [8.13, 5.066, 21.767], [9.321, 3.26, 23.412], [6.464, 8.509, 25.419], [3.777, 1.072, 17.356], [6.792, 3.259, 23.61], [3.055, 5.058, 21.815], [5.318, 10.259, 25.0], [4.126, 3.339, 21.267], [8.445, 8.458, 21.624], [6.463, 1.509, 25.421], [5.538, 8.365, 16.796], [1.542, 3.26, 23.611], [1.542, 10.262, 23.61], [7.905, 5.009, 23.895], [8.105, 1.528, 21.815], [2.654, 1.511, 23.899], [9.674, 6.399, 21.373], [0.392, 9.916, 20.031], [7.904, 8.51, 23.896], [4.331, 10.333, 21.326], [5.461, 4.927, 21.3], [8.156, 3.218, 19.846], [4.07, 10.261, 23.415], [5.318, 6.759, 24.999], [6.791, 6.759, 23.608], [4.07, 6.762, 23.415], [5.75, 10.211, 19.743], [4.139, 10.097, 14.552], [1.213, 8.51, 25.423], [10.582, 1.696, 21.255], [2.911, 1.523, 21.791], [9.42, 3.28, 21.387], [3.328, 7.044, 19.559], [0.357, 1.829, 17.934], [1.213, 1.509, 25.423], [9.828, 6.731, 17.077], [6.463, 5.008, 25.421], [7.199, 1.177, 17.94], [5.606, 3.151, 16.484], [5.758, 4.327, 11.453], [3.014, 3.915, 11.537], [6.819, 1.09, 14.431], [4.432, 5.073, 17.603], [1.81, 5.976, 12.83], [1.661, 1.387, 19.789], [8.722, 6.011, 19.583], [9.239, 0.208, 17.768], [5.152, 3.054, 13.386], [3.163, 4.373, 14.468], [2.976, 3.145, 19.59], [5.585, 3.223, 19.385], [3.724, 7.197, 17.273], [4.257, 5.888, 12.523], [3.504, 8.016, 13.382], [1.682, 8.572, 14.622], [1.074, 1.268, 15.127], [6.102, 6.856, 19.842], [0.546, 3.208, 11.906], [5.694, 0.196, 16.473], [2.307, 10.206, 15.833], [4.859, 0.771, 12.646], [6.922, 3.386, 14.57], [7.075, 5.173, 17.813], [2.102, 8.724, 17.713], [0.697, 4.398, 14.985], [7.504, 7.351, 16.22], [0.462, 6.68, 14.67], [3.083, 10.216, 19.798], [0.191, 7.337, 19.716]]}, "run_times": ["melt and quench of 2 cells with the learned potential PET-MAD, 64 runs (174 atoms): 2,532 to 4,941 s each on 4 vCPUs (AMD EPYC, Intel Xeon).", "r²SCAN relaxation in VASP, 127 runs (174 atoms): 2,236 to 8,205 s each on 16 vCPUs (AMD EPYC, Intel Xeon).", "HSE06 single point in VASP, 4 runs (174 atoms): 1,864 to 2,504 s each on 16 vCPUs (AMD EPYC, Intel Xeon)."]}